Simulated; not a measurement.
{"formula": "RuMo2Se4", "space_group": "P-1", "property": "Mössbauer parameters", "of": {"nucleus": "99Ru"}, "method": {"name": "r²SCAN", "program": "dft", "known_error": "In our tests its isomer shifts missed 11 measured ones by 0.06 mm/s on average, of a range of 1.9."}, "notes": ["The parameters are for atoms at rest. Velocities are for the γ ray of 89.4 keV. The coupling is eQVzz, for the excited level's tabulated quadrupole moment Q of +231 mb (Stone, IAEA, INDC(NDS)-0833, 2021). A site's number counts its element's sites in the structure's order.", "The isomer shift is against Ru metal, from the density at the nucleus by a straight line that is fitted to the measured shifts of 11 sites. Four of those are complex ions, which we calculated in salts of our own choice. We haven't compared this nucleus's calculated couplings with measured ones.", "Where the asymmetry is near 1, the signs and Vzz's axis say little."], "structure": {"cell": {"a": 6.708, "b": 9.285, "c": 9.807, "alpha": 90.03, "beta": 90.82, "gamma": 95.23}, "sites": [["Ru", "2i", 0.0503, 0.3204, 0.4107], ["Ru", "2i", 0.0896, 0.1063, 0.8383], ["Mo", "2i", 0.0416, 0.827, 0.915], ["Mo", "2i", 0.0833, 0.6058, 0.3478], ["Mo", "2i", 0.263, 0.5214, 0.5671], ["Mo", "2i", 0.2631, 0.0191, 0.0675], ["Se", "2i", 0.1214, 0.5817, 0.7979], ["Se", "2i", 0.1286, 0.0712, 0.3023], ["Se", "2i", 0.2144, 0.7532, 0.1326], ["Se", "2i", 0.2335, 0.2496, 0.6208], ["Se", "2i", 0.2767, 0.7848, 0.5049], ["Se", "2i", 0.2871, 0.2804, 0.9907], ["Se", "2i", 0.3688, 0.4466, 0.3232], ["Se", "2i", 0.3694, 0.9479, 0.8232]], "relaxed_in": "r²SCAN", "starting_structure": "a calculated one from the Alexandria database"}, "values": {"sites": {"Ru1": {"isomer_shift_mm_per_s": -0.39, "quadrupole_coupling_mm_per_s": -0.29, "Vzz_1e21_V_per_m2": -3.71, "asymmetry": 0.95, "Vzz_axis": "towards a neighbouring Se"}, "Ru2": {"isomer_shift_mm_per_s": -0.39, "quadrupole_coupling_mm_per_s": 0.29, "Vzz_1e21_V_per_m2": 3.77, "asymmetry": 0.93, "Vzz_axis": "at 83° to its shortest bond (to Se)"}}, "mean_isomer_shift_mm_per_s": -0.39}, "ground_state": {"method": "r²SCAN", "program": "dft", "energy_above_hull_meV_per_atom": 0, "magnetic_order": "none"}, "notes_on_the_results": {"notes": ["By Löwdin's projections, Ru1's d orbitals hold 7.19 electrons, and dxy + dx²−y² − (dxz + dyz)/2 − dz² is −0.02, with z along the axis of Vzz; Ru2's d orbitals hold 7.19 electrons, and dxy + dx²−y² − (dxz + dyz)/2 − dz² is +0.02, with z along the axis of Vzz. These counts move charge from anions to cations, so they compare only between sites with like neighbours, and to about 0.03 electron. A positive imbalance makes Vzz more positive, but uneven p orbitals, which aren't counted, often outweigh it.", "The remaining notes are on the crystal's structure and ground state.", "At its size, the gap in r²SCAN is typically 20 to 40% too narrow, by our tests, and can be under half the real one."]}, "run_times": {"this_property": ["r²SCAN single point with electric field gradients (28 atoms, 64 k-points): 62 s on 16 vCPUs (Intel Xeon).", "r²SCAN single point (28 atoms, 64 k-points): 81 s on 16 vCPUs (Intel Xeon).", "Together these used 38 vCPU-minutes."]}}